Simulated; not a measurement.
{"formula": "Ca3Ge2P4", "space_group": "P2_1/c", "property": "point defect", "of": {"defect": "Ca vacancy", "site": ["Ca", "4e", 0.2157, 0.1831, 0.0117]}, "method": {"name": "HSE06 supercell at one k-point, with the atoms held where r²SCAN left them after a search in PBEsol, and corrected for its size", "program": "VASP 6.6.1, with our DFT code for the band gap and the permittivities, and pydefect 0.10.1 for the correction"}, "notes": ["VASP then ran HSE06 on one of the defect's structures and on the perfect cell, with the atoms held. Those are the states that were stable in r²SCAN or might become so, and the hybrid hasn't tested any other charge. The valence-band top is the perfect cell's highest level, moved by r²SCAN's step from its k-point to the true top, and the gap of 1.4 eV is HSE06's by our DFT code."], "caution": "Some of these results are doubtful; see the notes after them.", "values": {"host_band_gap_eV": 1.38, "stable_charges": null, "transition_levels": [{"charges": "0/-1", "above_valence_band_eV": null, "below_conduction_band_eV": null}, {"charges": "-1/-2", "above_valence_band_eV": null, "below_conduction_band_eV": null}]}, "structure": {"cell": {"a": 7.127, "b": 17.474, "c": 7.056, "beta": 111.73}, "sites": [["Ca", "4e", 0.2157, 0.1831, 0.0117], ["Ca", "4e", 0.2571, 0.0607, 0.5115], ["Ca", "4e", 0.2622, 0.5596, 0.5043], ["Ge", "4e", 0.2092, 0.6259, 0.0303], ["Ge", "4e", 0.3187, 0.742, 0.9158], ["P", "4e", 0.0049, 0.5592, 0.7502], ["P", "4e", 0.0367, 0.6852, 0.224], ["P", "4e", 0.4905, 0.1974, 0.7731], ["P", "4e", 0.4998, 0.5661, 0.2448]], "relaxed_in": "r²SCAN", "starting_structure": "a measured one from the Crystallography Open Database"}, "ground_state": {"method": "r²SCAN", "program": "our DFT code", "energy_above_hull_meV_per_atom": 0, "magnetic_order": "none"}, "notes_on_the_results": {"notes": ["Charges from +2 to −2 were calculated, in a supercell of 108 atoms whose images lie 11.7 Å apart. There, at one mean-value k-point, away from Γ, VASP relaxed ten defect structures with PBEsol, and then, with r²SCAN, the best at each charge that the defect held. A relaxation stops, often at its first step in the second functional, once it is predicted to gain under 4 meV more in the first or 8 meV in the second, and that gain is counted. One that runs out of steps may have up to 50 meV left. The size correction (after Kumagai and Oba) uses a static permittivity of 15.0 to 16.5 by axis. Of three sites it is on the one that is lowest at a charge of 0, by 0.01 and 0.07 eV in PBEsol. Its other charges were started only there, and on another site its levels may differ.", "As the Fermi level rises through the gap, the defect's charge seems to go from 0 to −1, then −2. (0/−1) isn't settled: at a charge of 0, a further hole may well be held like the one before it, but this method can't show by how much. (−1/−2) isn't settled: at a charge of −1, its hole might trap itself in so polar a crystal, and no distortion that would trap it was calculated. It isn't known whether the defect can turn positive.", "Counting from the valence-band top, the study from r²SCAN's energies, in the same gap, has (0/−1) not settled; (−1/−2) not settled. Not all of that study's levels are settled.", "At a charge of −2, its 6 nearest P (at first 2.90 to 3.03 Å away) move about 0.05 Å outwards, and its nearest Ge (at first 3.42 Å away) moves about 0.1 Å inwards.", "The study in r²SCAN has these doubts, which the hybrid hasn't tested. Two or more of the vacancy's holes can bond the anions around it in many ways, and the search began from few of those. In our tests on cations' vacancies a wider one lowered some states by over 1 eV, and changed the stable charges of 25 of 38, mostly by adding a positive one low in the gap. So at the charges that hold that many holes the energy may be too high, and a stable charge or a level may be missing or wrong.", "The remaining notes are on the crystal's structure and ground state.", "At its size, the gap in r²SCAN is typically 20 to 40% too narrow, by our tests, and can be under half the real one."], "on_the_method": {"known_error": "This sort of defect wasn't checked systematically, but donors' levels deeper than 0.1 eV were 0.3 eV from measured ones on average, and anion vacancies' 0.5 eV."}}, "run_times": {"this_property": ["Our DFT code, r²SCAN single point (36 atoms, 12 k-points): 24 s on 4 vCPUs (AMD EPYC).", "Our DFT code, HSE06 single point (36 atoms, 12 k-points): 3.9 min on 32 vCPUs (AMD EPYC).", "Our DFT code, r²SCAN single point with band energies (36 atoms, 24 k-points, bands at 4 k-points): 21 s on 16 vCPUs (AMD EPYC).", "Our DFT code, r²SCAN DFPT Γ-point phonons, permittivity and Born charges with their ground state (36 atoms, 30 k-points, further k-points of its own for the field's response): 10 min on 16 vCPUs (AMD EPYC).", "pydefect, finite-size charge corrections, 9 runs: 2 to 3 s each on 4 vCPUs, summing to 24 s.", "Its runs, timed or not, include those on the perfect crystal, and the semilocal search for the defect's structures."]}}